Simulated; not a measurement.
{"formula": "CaSe", "space_group": "Fm-3m", "property": "point defect", "of": {"defect": "interstitial H"}, "method": {"name": "HSE06 supercell at one k-point, with the atoms held where r²SCAN+rVV10 left them after a search in PBEsol, and corrected for its size", "program": "VASP 6.6.1, with our DFT code for the band gap and the permittivities, and pydefect 0.10.1 for the correction", "known_error": "Hydrogen's levels were 0.09 eV from measured ones on average in eight semiconductors."}, "notes": ["Charges from +1 to −1 were calculated, in a supercell of 54 atoms whose images lie 12.5 Å apart. There, at one mean-value k-point, away from Γ, VASP relaxed nine defect structures with PBEsol, and then, with r²SCAN+rVV10, the best at each charge that the defect held. A relaxation stops, often at its first step in the second functional, once it is predicted to gain under 4 meV more in the first or 8 meV in the second, and that gain is counted. One that runs out of steps may have up to 50 meV left. The size correction (after Kumagai and Oba) uses a static permittivity of 10.8.", "Only the nearest neighbours are listed, so longer bonds may be left out.", "The remaining notes are on the crystal's structure and ground state.", "The gap in r²SCAN+rVV10 is typically 20 to 30% too narrow, by our tests."], "caution": "Some of these results are doubtful; see the notes after them.", "structure": {"cell": {"a": 5.908}, "sites": [["Ca", "4a", 0, 0, 0], ["Se", "4b", 0.5, 0.5, 0.5]], "relaxed_in": "r²SCAN+rVV10", "starting_structure": "a measured one from the Crystallography Open Database"}, "values": {"host_band_gap_eV": 2.97, "stable_charges": [1, -1], "transition_levels": [{"charges": "+1/-1", "above_valence_band_eV": 1.76, "below_conduction_band_eV": 1.2}]}, "ground_state": {"method": "r²SCAN+rVV10", "program": "our DFT code", "energy_above_hull_meV_per_atom": 0, "magnetic_order": "none"}, "notes_on_the_results": {"notes": ["VASP then ran HSE06 on three of the defect's structures and on the perfect cell, with the atoms held. Those are the states that were stable in r²SCAN or might become so, and the hybrid hasn't tested any other charge. The valence-band top is the perfect cell's highest level, moved by r²SCAN's step from its k-point to the true top, and the gap of 3.0 eV is HSE06's by our DFT code.", "As the Fermi level rises through the gap, the defect's charge goes from +1 to −1. (+1/−1) lies 1.76 eV above the valence-band top and 1.20 eV below the conduction-band bottom. It takes more than one electron at once (negative U), and there the charge 0 lies 0.36 eV higher.", "Counting from the valence-band top, the study from r²SCAN+rVV10's energies, in the same gap, has (+1/−1) at 1.66 eV.", "At a charge of +1, it has 1 Se at 1.51 Å. At a charge of −1, it has 4 Ca at 2.30 to 2.34 Å and 4 Se at 2.75 to 2.78 Å.", "HSE06 often makes so wide a gap too narrow, by a few tenths of an eV or, in the widest, by over 2 eV, so levels may lie further from one edge or both than is given, and one just inside the true gap may be missed."]}, "run_times": {"this_property": ["Our DFT code, r²SCAN single point, 2 runs (2 atoms): 4 s (6×6×6 k-mesh) and 4 s (9×9×9 k-mesh) on 4 vCPUs (AMD EPYC).", "Our DFT code, r²SCAN single point with band energies, 2 runs (2 atoms, 6×6×6 k-mesh): 4 s (bands at 46 k-points) and 4 s (bands at 6 k-points) on 4 vCPUs (AMD EPYC).", "Our DFT code, HSE06 single point (2 atoms, 6×6×6 k-mesh): 4 s on 16 vCPUs (AMD EPYC).", "Our DFT code, r²SCAN single point with band energies (2 atoms, 7×7×7 k-mesh, bands at 4 k-points): 4 s on 4 vCPUs (AMD EPYC).", "Our DFT code, r²SCAN DFPT Γ-point phonons, permittivity and Born charges with their ground state (2 atoms, 6×6×6 k-mesh, further k-points of its own for the field's response): 11 s on 4 vCPUs (AMD EPYC).", "pydefect, finite-size charge corrections, 11 runs: 2 to 3 s each on 4 vCPUs (AMD EPYC), summing to 26 s.", "Its runs, timed or not, include those on the perfect crystal, and the semilocal search for the defect's structures."]}}